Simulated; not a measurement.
{"formula": "Ca5Mg19Si12", "space_group": "P-62m", "property": "orbital make-up of the electronic states", "method": {"name": "r²SCAN, with Löwdin's projections of the states", "program": "our DFT code", "known_error": "In our tests on 61 crystals, our DFT code and VASP agreed within 0.05 eV on a centre and 1 point on a share nine times in ten, but another choice of orbitals often changes a share by 10 to 60% of itself, and typically moves a centre by 0.1 eV, or by 0.3 for an early metal's d and 0.7 for a metal's p."}, "notes": ["Our DFT code projects the states on free atoms' orbitals, made orthogonal by Löwdin's method, and our own script averages over energy, so counts and shares are approximate.", "A shell's centre is the mean energy of the middle 80% of its filled states, over all its element's atoms, and its marks are the means around their 10% and 90% points. Its count includes its share of the bonds, so a formally empty shell has one too.", "Energies are from the Fermi level, and states are counted down to −17 eV. A shell may have gaps between its marks, so its centre is a mean and needn't be a level. Weight in a distant band can pull a mark far out, and the centre too.", "Densities of states are of both spins, and are converged to about 5%, except beside narrow peaks and in dips. Those at the Fermi level are averaged over about 0.1 eV, so beside a steep edge they take in its tail.", "The rest of the states lies in shells that aren't named, such as most elements' outer s, or in no orbital, as between the atoms. Most metals' empty p shells aren't projected on, so their neighbours' counts and shares take in part of that weight.", "The empty d shell of Ca is projected on for the shares, and not for the counts.", "The d shell of Ca is wide enough to take in part of the neighbours' states, so its weight at the Fermi level can be too high."], "structure": {"cell": {"a": 14.374, "c": 4.29}, "sites": [["Ca", "2c", "1/3", "2/3", 0], ["Ca", "3g", 0.1825, 0, 0.5], ["Mg", "1a", 0, 0, 0], ["Mg", "3f", 0.5514, 0, 0], ["Mg", "3g", 0.7164, 0, 0.5], ["Mg", "6j", 0.175, 0.8001, 0], ["Mg", "6k", 0.1252, 0.4793, 0.5], ["Si", "3f", 0.359, 0, 0], ["Si", "3f", 0.8257, 0, 0], ["Si", "6k", 0.1687, 0.6824, 0.5]], "relaxed_in": "r²SCAN", "starting_structure": "a calculated one from the Open Quantum Materials Database"}, "values": {"filled_shells": {"Si 3p": {"electrons_per_atom": 4.5, "centre_eV": -2.22, "lower_mark_eV": -4.2, "upper_mark_eV": -0.6}}, "states_at_the_fermi_level_per_eV_per_atom": 0.092, "mean_states_per_eV_per_atom_in_ranges_from_the_fermi_level": {"−1.5 to 0 eV": 0.39, "−0.3 to 0 eV": 0.2, "0 to 0.3 eV": 0.074, "0 to 1.5 eV": 0.26}, "shares_at_the_fermi_level_percent": {"Si 3p": 63, "Ca 3d": 12, "the rest": 26}, "states_at_the_fermi_level_per_eV_per_atom_of_its_element": {"Ca 3d": 0.078, "Si 3p": 0.17}}, "ground_state": {"method": "r²SCAN", "program": "our DFT code", "energy_above_hull_meV_per_atom": 39, "magnetic_order": "none"}, "notes_on_the_results": {"notes": ["Within 1.5 eV of the Fermi level the density of states, per eV and atom and averaged over about 0.1 eV, is highest (0.67) at the lower end of that range. Within 1.5 eV of the Fermi level it is lowest (0.067) at +0.45 eV."]}, "run_times": {"this_property": ["Our DFT code, r²SCAN single point with density of states, 2 runs (36 atoms, 72 k-points, 540-point k-mesh for the density of states): 83 to 89 s each on 16 vCPUs (AMD EPYC).", "Of these, the runs added for the analysis of the shells (methods run: r²SCAN) used 24 vCPU-minutes.", "Of these, the runs added for the analysis of the Fermi level (methods run: r²SCAN) used 22 vCPU-minutes.", "A calculation may also rest on runs that weren't added for it."]}}